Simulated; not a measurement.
{"formula": "CaCu3Rh4O12", "space_group": "Im-3", "property": "vacancy", "of": {"defect": "O vacancy", "charge": 0}, "method": {"name": "r²SCAN supercell, relaxed in a fixed cell", "program": "dft", "known_error": "In 25 pure metals the vacancy's energy was 0.3 eV from the measured one on average and up to 1.1 eV off, and O's in twelve oxides 0.8 eV and up to 1.9; no alloy or metallic compound was checked, and of magnetic compounds only two oxides, whose O vacancies were 0.3 and 0.9 eV too high."}, "notes": ["It is in a ferromagnetic supercell of 80 atoms that repeats every 10.4 Å.", "In the compound the chemical potential of O is at most its element's, and wherever it is lower, the vacancy costs less by as much.", "The remaining notes are on the crystal's structure and ground state.", "The measured crystal that matches it was made under high pressure, and may be only metastable at normal pressure.", "r²SCAN binds monovalent Cu in oxides too weakly against divalent Cu and the metal, by about 0.1 eV for each Cu atom in our test against measurement. So it makes Cu₂O unstable against CuO and Cu, though the real one is stable.", "Without a U, r²SCAN can turn an insulating oxide or halide with moments into a metal.", "r²SCAN can give a metal moments that are too large, or that the real one lacks, and can choose the wrong order."], "caution": "Some of these results are doubtful; see the notes after them.", "structure": {"cell": {"a": 7.387}, "sites": [["Ca", "2a", 0, 0, 0], ["Cu", "6b", 0, 0.5, 0.5], ["Rh", "8c", 0.25, 0.25, 0.25], ["O", "24g", 0, 0.1672, 0.3108]], "relaxed_in": "r²SCAN", "starting_structure": "a measured one from the Crystallography Open Database"}, "values": {"formation_energy_with_its_atom_put_in_its_element_eV": 2.79, "the_same_with_no_atom_moved_eV": 3.19, "element_as": "O₂ molecules", "change_of_net_moment_muB": -0.2}, "ground_state": {"method": "r²SCAN", "program": "dft", "energy_above_hull_meV_per_atom": 9, "magnetic_order": "ferromagnetic"}, "notes_on_the_results": {"notes": ["Another defect let the crystal relax to a form that is 3 meV per atom lower, so the crystal may be unstable, though in a metal so small a gain may come from the sampling of k-points.", "Relaxing moves the nearest atoms: 1 Cu by 0.12 Å inwards; 2 Rh by 0.03 Å outwards.", "The vacancy is set against the supercell relaxed without it, which lies 0.14 eV under the undistorted crystal. A learned potential (PET-OMat) gave DFT its first guess, and found no other low minimum by pushing the atoms around this vacancy. From the undistorted crystal, DFT reached the same energy.", "The remaining notes are on the crystal's structure and ground state.", "The Rh ions lie on a symmetry axis and, by a rough count from the net moment, may have their d level partly filled. Uniform strains that split it led to no clearly lower state, but no run started from a Jahn–Teller distortion that alternates from ion to ion. So r²SCAN could have missed a gap that needs such a distortion, or an order of the orbitals or charges."]}, "run_times": {"this_property": ["The learned potential PET-OMat, relaxations of a supercell with a vacancy (79 atoms, 1 defect position): 95 s on 16 vCPUs (AMD EPYC).", "r²SCAN relaxation in a fixed cell, 3 runs (3×3×3 k-mesh, spin-polarised): from 3.2 min (80 atoms, 7 steps) to 6.0 min (79 atoms, 11 steps) on 16 vCPUs (AMD EPYC), summing to 15 min.", "r²SCAN single point, 4 runs (spin-polarised): from 16 s (20 atoms, 864 k-points) to 11 min (79 atoms, 6×6×6 k-mesh) on 16 vCPUs (AMD EPYC), summing to 23 min.", "r²SCAN single point (20 atoms, 108 k-points, spin-polarised): 18 s on 4 vCPUs (AMD EPYC).", "Together these used 11 vCPU-hours.", "Its runs, timed or not, include those on the perfect crystal, but not any shared ones behind its element's energy."]}}